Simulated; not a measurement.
{"formula": "VFe14Ge", "space_group": "Cmmm", "property": "plasma frequency and Fermi velocity", "method": {"name": "r²SCAN", "program": "The DFT code and BoltzTraP2 26.3.1", "known_error": "In our tests on 28 metals, its plasma frequencies missed the measured ones by 13% in the median and were mostly too high, most of all in the magnets Fe and FeSn, at 1.7 and 2.6 times the measured."}, "notes": ["BoltzTraP2 interpolated the bands from 1281 irreducible k-points. The sums over the Fermi surface are at 300 K, without spin–orbit coupling. The plasma frequency is Drude's, unscreened. All electrons are taken to have one mean free path λ, which isn't calculated. Correlations that make electrons heavier are left out.", "These are the figures of the magnetic order that is given, and can change much with that order.", "The remaining notes are on the crystal's structure and ground state.", "r²SCAN puts the magnetic metals Cr, Fe and Co too low in energy beside many of their compounds, so one that has been made can seem unstable, most of all where that element is among its competing phases.", "r²SCAN can give a metal moments that are too large, or that the real one lacks, and can choose the wrong order."], "structure": {"cell": {"a": 5.797, "b": 8.104, "c": 8.113}, "sites": [["V", "2a", 0, 0, 0], ["Fe", "2c", 0.5, 0, 0.5], ["Fe", "2d", 0, 0, 0.5], ["Fe", "4e", 0.25, 0.25, 0], ["Fe", "4f", 0.25, 0.25, 0.5], ["Fe", "8n", 0, 0.2523, 0.2496], ["Fe", "8o", 0.2465, 0, 0.2546], ["Ge", "2b", 0.5, 0, 0]], "relaxed_in": "r²SCAN", "starting_structure": "a calculated one from the Alexandria database"}, "values": {"plasma_frequency_eV": 3.66, "rms_fermi_velocity_1e5_m_per_s": 3.28, "resistivity_times_mean_free_path_1e-16_ohm_m2": 14.8, "lowest_plasma_frequency_eV": 3.48, "highest_plasma_frequency_eV": 3.8, "resistivity_times_mean_free_path_along_best_axis_1e-16_ohm_m2": 14.0, "resistivity_times_mean_free_path_along_worst_axis_1e-16_ohm_m2": 15.5, "spin_polarisation_of_current_percent": 53}, "ground_state": {"method": "r²SCAN", "program": "dft", "energy_above_hull_meV_per_atom": 15, "magnetic_order": "ferrimagnetic"}, "notes_on_the_results": {"notes": ["The plasma frequency is 3.80 eV along b, 3.71 along a and 3.48 along c, with a root mean square of 3.66.", "The resistivity times λ is 14.0 × 10⁻¹⁶ Ω m² along a, 14.9 along c and 15.5 along b, with a harmonic mean of 14.8.", "The mean plasma frequency is 3.20 eV for the majority spin and 1.78 eV for the minority spin, which add in squares. In these sums the two spins have 0.18 and 0.39 states per eV and atom, with root-mean-square velocities of 5.15 and 1.92 × 10⁵ m/s. With one relaxation time, the current's spin polarisation is 53%, in favour of the majority spin."]}, "run_times": {"this_property": ["r²SCAN single point with band energies, 15 runs (16 atoms, 1,024 k-points, spin-polarised): from 63 s (bands at 78 k-points) to 3.0 min (bands at 254 k-points) on 16 vCPUs, summing to 25 min.", "BoltzTraP2, band interpolation and Boltzmann transport, 4 runs (16 atoms, 25 bands): from 6 s (78 irreducible k-points) to 17 s (1,281 irreducible k-points) on 4 vCPUs (Intel Xeon), summing to 41 s.", "Together these used 6.6 vCPU-hours."]}}